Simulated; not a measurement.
{"formula": "Hf4Au2CN", "space_group": "P-3m1", "property": "Bader charges", "method": {"name": "r²SCAN, with Bader's analysis of the density", "program": "our DFT code", "known_error": "In our tests on over 100 crystals, our DFT code's and VASP's mean charges of an element differed by 0.01 e in the median, and by about 0.3 e at most, in perchlorates, where our DFT code's match a calculation with all the electrons."}, "notes": ["Sites are numbered by element in the order of the structure's list, and are given only where an element's atoms differ by 0.05 e or more.", "A Bader charge is not an oxidation state: in a salt it's usually smaller, and in an alloy it also counts how the atoms share the space.", "Our own script averages the atoms' charges, and gives any maximum of the density on a bond between two like atoms of a non-metal or metalloid to those atoms.", "Electrons between the atoms, as in an electride, count as an atom's unless the density has a maximum there.", "The values leave out spin–orbit coupling."], "structure": {"cell": {"a": 3.263, "c": 13.975}, "sites": [["Hf", "2d", "1/3", "2/3", 0.0921], ["Hf", "2d", "1/3", "2/3", 0.4108], ["Au", "2d", "1/3", "2/3", 0.7477], ["C", "1a", 0, 0, 0], ["N", "1b", 0, 0, 0.5]], "relaxed_in": "r²SCAN", "starting_structure": "a calculated one from the Open Quantum Materials Database"}, "values": {"mean_charges_e": {"Hf": 1.79, "Au": -1.45, "C": -2.22, "N": -2.02}, "charges_of_unlike_sites_e": {"Hf1": 1.81, "Hf2": 1.76}, "mean_basin_volumes_Å3": {"Hf": 13.0, "Au": 25.4, "C": 13.9, "N": 12.2}}, "ground_state": {"method": "r²SCAN", "program": "our DFT code", "energy_above_hull_meV_per_atom": 98, "magnetic_order": "none"}, "run_times": {"this_property": ["Our DFT code, r²SCAN single point with Bader charges (8 atoms, 900 k-points): 49 s on 4 vCPUs (Intel Xeon)."]}}